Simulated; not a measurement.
{"formula": "ZnAl2VO6", "space_group": "C2/c", "property": "infrared spectrum", "method": {"name": "r²SCAN+U (U = 1 eV on V), from the harmonic vibrations at Γ and the Born charges, with those charges from Berry phases, and with the electronic permittivity in HSE06", "program": "dft", "known_error": "In our tests of r²SCAN on 200 measured infrared and Raman lines of 41 crystals, half of the frequencies were within 1.6% and nine in ten within 7%, soft ones worst, but no intensity was compared with a measurement; none of those tests was on a magnet."}, "notes": ["In our tests HSE06's electronic permittivity was 5% below the measured one in MnO, and 7 to 25% below PBEsol+U's in four oxides.", "By symmetry, the optical modes are 14Ag + 16Bg, seen in Raman spectra alone; and 13Au + 14Bu, seen in infrared spectra alone.", "Only a few kinds of bond are examined in naming a mode's motion, so it may also stretch others.", "The lines are at their harmonic, transverse frequencies. Stability away from Γ wasn't calculated. Intensities are areas, averaged over directions and for a mole of the formula as it's written. A relative one has the largest as 100, and is null where symmetry forbids the line. Brackets give the direction of the field that is absorbed. Only the main shares of the kinetic energy are given.", "The remaining notes are on the crystal's structure and ground state.", "r²SCAN+U can choose the wrong magnetic order, or give one to a crystal that really has none.", "A U can give moments to a compound with one d electron that really has none, as it does the metal SrVO₃, and VO₂, whose ions really pair."], "caution": "Some of these results are doubtful; see the notes after them.", "structure": {"cell": {"a": 10.142, "b": 8.097, "c": 5.672, "beta": 111.24}, "sites": [["Zn", "4e", 0, 0.2041, 0.25], ["Al", "8f", 0.2163, 0.0885, 0.7506], ["V", "4e", 0, 0.5977, 0.25], ["O", "8f", 0.0957, 0.3951, 0.1408], ["O", "8f", 0.1431, 0.2877, 0.7383], ["O", "8f", 0.1484, 0.0404, 0.4272]], "relaxed_in": "r²SCAN+U (U = 1 eV on V)", "starting_structure": "a calculated one from the Alexandria database"}, "values": {"infrared_active_lines": 27, "strongest_line_cm-1": 667, "its_intensity_km_per_mol": 2382, "total_intensity_km_per_mol": 9226, "highest_polar_longitudinal_frequency_cm-1": 980, "lines": [{"frequency_cm-1": 9, "symmetry": "Bg", "relative_intensity": null, "raman_active": true, "kinetic_energy": "O 50%, Al 26%, Zn 22%"}, {"frequency_cm-1": 87, "symmetry": "Bg", "relative_intensity": null, "raman_active": true, "kinetic_energy": "Zn 86%"}, {"frequency_cm-1": 102, "symmetry": "Bu (⊥ b)", "relative_intensity": 17, "raman_active": false, "kinetic_energy": "Zn 43%, O 36%"}, {"frequency_cm-1": 129, "symmetry": "Ag", "relative_intensity": null, "raman_active": true, "kinetic_energy": "O 37%, Zn 34%, Al 27%"}, {"frequency_cm-1": 132, "symmetry": "Bg", "relative_intensity": null, "raman_active": true, "kinetic_energy": "Zn 51%, O 31%, Al 15%"}, {"frequency_cm-1": 135, "symmetry": "Bu (⊥ b)", "relative_intensity": 3, "raman_active": false, "kinetic_energy": "Zn 60%, O 17%, Al 17%"}, {"frequency_cm-1": 161, "symmetry": "Bu (⊥ b)", "relative_intensity": 18, "raman_active": false, "kinetic_energy": "O 38%, V 34%, Al 21%"}, {"frequency_cm-1": 172, "symmetry": "Ag", "relative_intensity": null, "raman_active": true, "kinetic_energy": "Zn 38%, Al 33%, O 29%"}, {"frequency_cm-1": 175, "symmetry": "Bu (⊥ b)", "relative_intensity": 2, "raman_active": false, "kinetic_energy": "O 68%"}, {"frequency_cm-1": 180, "symmetry": "Bg", "relative_intensity": null, "raman_active": true, "kinetic_energy": "O 45%, V 44%"}, {"frequency_cm-1": 199, "symmetry": "Ag", "relative_intensity": null, "raman_active": true, "kinetic_energy": "O 83%, Al 15%"}, {"frequency_cm-1": 209, "symmetry": "Bg", "relative_intensity": null, "raman_active": true, "kinetic_energy": "O 78%"}, {"frequency_cm-1": 212, "symmetry": "Au (∥ b)", "relative_intensity": 3, "raman_active": false, "kinetic_energy": "Zn 55%, O 26%"}, {"frequency_cm-1": 238, "symmetry": "Au (∥ b)", "relative_intensity": 3, "raman_active": false, "kinetic_energy": "O 61%, V 27%"}, {"frequency_cm-1": 248, "symmetry": "Bg", "relative_intensity": null, "raman_active": true, "kinetic_energy": "O 53%, V 28%, Al 18%"}, {"frequency_cm-1": 249, "symmetry": "Au (∥ b)", "relative_intensity": 0, "raman_active": false, "kinetic_energy": "O 94%"}, {"frequency_cm-1": 255, "symmetry": "Ag", "relative_intensity": null, "raman_active": true, "kinetic_energy": "V 57%, O 24%, Al 20%"}, {"frequency_cm-1": 257, "symmetry": "Bu (⊥ b)", "relative_intensity": 8, "raman_active": false, "kinetic_energy": "O 56%, V 29%"}, {"frequency_cm-1": 261, "symmetry": "Bg", "relative_intensity": null, "raman_active": true, "kinetic_energy": "V 53%, O 42%"}, {"frequency_cm-1": 298, "symmetry": "Bu (⊥ b)", "relative_intensity": 16, "raman_active": false, "kinetic_energy": "O 62%"}, {"frequency_cm-1": 314, "symmetry": "Ag", "relative_intensity": null, "raman_active": true, "kinetic_energy": "O 80%, Al 17%"}, {"frequency_cm-1": 321, "symmetry": "Au (∥ b)", "relative_intensity": 2, "raman_active": false, "kinetic_energy": "O 62%, Al 30%"}, {"frequency_cm-1": 328, "symmetry": "Ag", "relative_intensity": null, "raman_active": true, "kinetic_energy": "O 69%, Al 18%"}, {"frequency_cm-1": 361, "symmetry": "Bu (⊥ b)", "relative_intensity": 18, "raman_active": false, "kinetic_energy": "O 88%"}, {"frequency_cm-1": 363, "symmetry": "Au (∥ b)", "relative_intensity": 0, "raman_active": false, "kinetic_energy": "O 64%, Al 35%"}, {"frequency_cm-1": 367, "symmetry": "Bg", "relative_intensity": null, "raman_active": true, "kinetic_energy": "O 50%, Al 32%"}, {"frequency_cm-1": 392, "symmetry": "Bg", "relative_intensity": null, "raman_active": true, "kinetic_energy": "O 70%, Al 17%"}, {"frequency_cm-1": 398, "symmetry": "Bu (⊥ b)", "relative_intensity": 16, "raman_active": false, "kinetic_energy": "O 57%, Al 25%"}, {"frequency_cm-1": 421, "symmetry": "Ag", "relative_intensity": null, "raman_active": true, "kinetic_energy": "O 53%, Al 25%"}, {"frequency_cm-1": 431, "symmetry": "Bu (⊥ b)", "relative_intensity": 5, "raman_active": false, "kinetic_energy": "O 87%"}, {"frequency_cm-1": 435, "symmetry": "Au (∥ b)", "relative_intensity": 30, "raman_active": false, "kinetic_energy": "O 50%, Al 43%"}, {"frequency_cm-1": 447, "symmetry": "Bg", "relative_intensity": null, "raman_active": true, "kinetic_energy": "O 76%"}, {"frequency_cm-1": 453, "symmetry": "Au (∥ b)", "relative_intensity": 0, "raman_active": false, "kinetic_energy": "O 69%, Al 19%"}, {"frequency_cm-1": 465, "symmetry": "Ag", "relative_intensity": null, "raman_active": true, "kinetic_energy": "O 86%"}, {"frequency_cm-1": 478, "symmetry": "Ag", "relative_intensity": null, "raman_active": true, "kinetic_energy": "O 63%, Al 26%"}, {"frequency_cm-1": 480, "symmetry": "Bg", "relative_intensity": null, "raman_active": true, "kinetic_energy": "O 86%"}, {"frequency_cm-1": 492, "symmetry": "Ag", "relative_intensity": null, "raman_active": true, "kinetic_energy": "O 67%, Al 29%"}, {"frequency_cm-1": 494, "symmetry": "Au (∥ b)", "relative_intensity": 10, "raman_active": false, "kinetic_energy": "O 55%, V 25%, Al 19%"}, {"frequency_cm-1": 509, "symmetry": "Au (∥ b)", "relative_intensity": 9, "raman_active": false, "kinetic_energy": "O 83%"}, {"frequency_cm-1": 565, "symmetry": "Bu (⊥ b)", "relative_intensity": 10, "raman_active": false, "kinetic_energy": "O 59%, Al 37%"}, {"frequency_cm-1": 586, "symmetry": "Bg", "relative_intensity": null, "raman_active": true, "kinetic_energy": "O 45%, Al 37%, V 18%"}, {"frequency_cm-1": 617, "symmetry": "Bu (⊥ b)", "relative_intensity": 2, "raman_active": false, "kinetic_energy": "O 37%, Al 35%, V 28%"}, {"frequency_cm-1": 632, "symmetry": "Ag", "relative_intensity": null, "raman_active": true, "kinetic_energy": "O 79%, Al 20%"}, {"frequency_cm-1": 645, "symmetry": "Bg", "relative_intensity": null, "raman_active": true, "kinetic_energy": "Al 68%, O 31%", "motion": "stretches Al–O"}, {"frequency_cm-1": 667, "symmetry": "Bu (⊥ b)", "relative_intensity": 100, "raman_active": false, "kinetic_energy": "O 64%, Al 34%", "motion": "stretches Al–O"}, {"frequency_cm-1": 678, "symmetry": "Au (∥ b)", "relative_intensity": 6, "raman_active": false, "kinetic_energy": "Al 52%, O 48%", "motion": "stretches Al–O"}, {"frequency_cm-1": 688, "symmetry": "Bg", "relative_intensity": null, "raman_active": true, "kinetic_energy": "O 68%, Al 31%", "motion": "stretches Al–O"}, {"frequency_cm-1": 723, "symmetry": "Au (∥ b)", "relative_intensity": 0, "raman_active": false, "kinetic_energy": "O 75%, Al 24%", "motion": "stretches Al–O"}, {"frequency_cm-1": 736, "symmetry": "Ag", "relative_intensity": null, "raman_active": true, "kinetic_energy": "O 70%, Al 30%", "motion": "stretches Al–O"}, {"frequency_cm-1": 754, "symmetry": "Bg", "relative_intensity": null, "raman_active": true, "kinetic_energy": "O 84%", "motion": "stretches Al–O and V–O"}, {"frequency_cm-1": 766, "symmetry": "Bu (⊥ b)", "relative_intensity": 38, "raman_active": false, "kinetic_energy": "O 86%", "motion": "stretches Al–O and V–O"}, {"frequency_cm-1": 836, "symmetry": "Au (∥ b)", "relative_intensity": 30, "raman_active": false, "kinetic_energy": "O 84%, Al 16%", "motion": "stretches Al–O"}, {"frequency_cm-1": 841, "symmetry": "Ag", "relative_intensity": null, "raman_active": true, "kinetic_energy": "O 72%, Al 28%", "motion": "stretches Al–O"}, {"frequency_cm-1": 847, "symmetry": "Bu (⊥ b)", "relative_intensity": 24, "raman_active": false, "kinetic_energy": "O 73%, Al 26%", "motion": "stretches Al–O"}, {"frequency_cm-1": 885, "symmetry": "Bg", "relative_intensity": null, "raman_active": true, "kinetic_energy": "O 87%", "motion": "stretches Al–O"}, {"frequency_cm-1": 896, "symmetry": "Au (∥ b)", "relative_intensity": 18, "raman_active": false, "kinetic_energy": "O 94%", "motion": "stretches Al–O and V–O"}, {"frequency_cm-1": 924, "symmetry": "Ag", "relative_intensity": null, "raman_active": true, "kinetic_energy": "O 89%", "motion": "stretches Al–O and V–O"}]}, "ground_state": {"method": "r²SCAN+U", "program": "dft", "energy_above_hull_meV_per_atom": 104, "magnetic_order": "ferromagnetic"}, "notes_on_the_results": {"notes": ["The Born charges, as means over directions and each element's atoms, are 2.22 for Zn, 3.03 for Al, 4.39 for V and −2.11 for O. A line's dipole needn't follow from the mean Born charges, since their principal values run from 2.53 to 3.84 for Al, from 3.29 to 6.14 for V and from −4.21 to −1.23 for O.", "The lowest vibration at Γ, at 9 cm⁻¹, is too near zero to tell whether the crystal would distort."]}, "run_times": {"this_property": ["r²SCAN+U finite-difference Γ-point phonons with their ground state (20 atoms, 120 k-points, spin-polarised): 13 min on 16 vCPUs (Intel Xeon).", "r²SCAN+U single point with Berry-phase polarisation, 31 runs (20 atoms, 252 k-points, spin-polarised): 20 s to 2.0 min each on 16 vCPUs, summing to 38 min.", "HSE06 single point (20 atoms, 36 k-points, spin-polarised): 74 s on 16 vCPUs (AMD EPYC).", "HSE06 DFPT permittivity and Born charges with their ground state (20 atoms, 36 k-points, further k-points of its own for the field's response, spin-polarised): 5.8 min on 32 vCPUs (Intel Xeon).", "Together these used 17 vCPU-hours."]}}